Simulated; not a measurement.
{"formula": "RhZn5", "space_group": "Immm", "property": "surface energy and work function", "of": {"face": "(1 0 3)", "termination": "RhZn5, with RhZn5 at 2.13 Å beneath it as cut"}, "method": {"name": "r²SCAN on a slab", "program": "dft", "known_error": "In our r²SCAN tests, work functions were 0.2 eV too low on average and up to 0.7 (37 faces of 16 crystals), and five elements' mean surface energies within 21% of measurement; compounds' are untested."}, "notes": ["The surface stress is rough: in our test on one face of a metal, it went from 0.8 to 1.9 N/m with the mesh and the thickness.", "The cut breaks 31.4 Zn–Zn (2.44 to 2.80 Å) and 20.9 Rh–Zn (2.76 to 2.80 Å) bonds per nm², for the two new faces together.", "The slab is bare and stoichiometric. A learned potential (PET-OMat) chose its cut and starting positions, from which r²SCAN relaxed it. A reconstruction may have been missed, and no other thickness was tried."], "caution": "Some of these results are doubtful; see the notes after them.", "structure": {"cell": {"a": 4.205, "b": 5.232, "c": 7.395}, "sites": [["Rh", "2a", 0, 0, 0], ["Zn", "2d", 0.5, 0, 0.5], ["Zn", "8l", 0, 0.2507, 0.3351]], "relaxed_in": "r²SCAN", "starting_structure": "a calculated one from the Alexandria database", "slab": {"atoms": 60, "thickness_A": 10.6, "surface_cell": {"a": 5.23, "b": 14.62, "gamma": 90.0}}}, "values": {"surface_energy_J_per_m2": 1.13, "work_function_eV": 4.63, "tensile_surface_stress_averaged_over_directions_N_per_m": 3.1, "outer_atoms_move_out_from_slab_middle_A": {"Zn": {"least": 0.1, "greatest": 0.38}, "Rh": -0.24}}, "ground_state": {"method": "r²SCAN", "program": "dft", "energy_above_hull_meV_per_atom": 30, "magnetic_order": "none"}, "notes_on_the_results": {"notes": ["Relaxing forms new Zn–Zn bonds of 2.64 Å in place of severed ones.", "It moves Zn atoms by up to 1.4 Å, so the values are of a face that has rearranged, and may no longer end as it was cut."]}, "run_times": {"this_property": ["The learned potential PET-OMat, first guess at the structure, which DFT may not use (6 atoms): 13 s on 4 vCPUs (AMD EPYC).", "The learned potential PET-OMat, screening and relaxations of candidate slabs, 3 runs (at most 112 atoms): from 64 s (1 face) to 5.9 min (12 faces) on 16 vCPUs, summing to 8.8 min.", "r²SCAN relaxation in a fixed cell, 5 runs (cell with vacuum): from 29 s (24 atoms, 81 k-points, 6 steps) to 2.4 min (48 atoms, 36 k-points, 4 steps) on 16 vCPUs, summing to 6.4 min.", "r²SCAN single point, 10 runs: from 16 s (24 atoms, 143 k-points, cell with vacuum) to 2.7 min (48 atoms, 77 k-points, cell with vacuum) on 16 vCPUs, summing to 11 min.", "Together these used 7.0 vCPU-hours.", "These runs were for 5 cuts of its faces together."]}}